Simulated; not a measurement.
{"formula": "LaScZn3", "space_group": "Cmcm", "property": "Bader charges", "method": {"name": "r²SCAN, with Bader's analysis of the density", "program": "our DFT code", "known_error": "In our tests on over 100 crystals, our DFT code's and VASP's mean charges of an element differed by 0.01 e in the median, and by about 0.3 e at most, in perchlorates, where our DFT code's match a calculation with all the electrons."}, "notes": ["Sites are numbered by element in the order of the structure's list, and are given only where an element's atoms differ by 0.05 e or more.", "A Bader charge is not an oxidation state: in a salt it's usually smaller, and in an alloy it also counts how the atoms share the space.", "Our own script averages the atoms' charges, and gives any maximum of the density on a bond between two like atoms of a non-metal or metalloid to those atoms.", "Electrons between the atoms, as in an electride, count as an atom's unless the density has a maximum there."], "caution": "The crystal's structure or ground state is in some doubt; see the notes after the results.", "values": {"mean_charges_e": {"La": 1.26, "Sc": 1.43, "Zn": -0.9}, "charges_of_unlike_sites_e": {"Zn1": -0.82, "Zn2": -0.61, "Zn3": -1.26}, "mean_basin_volumes_Å3": {"La": 23.0, "Sc": 13.7, "Zn": 22.9}}, "structure": {"cell": {"a": 3.512, "b": 26.777, "c": 4.489}, "sites": [["La", "4c", 0, 0.0774, 0.25], ["Sc", "4c", 0, 0.788, 0.25], ["Zn", "4c", 0, 0.3716, 0.25], ["Zn", "4c", 0, 0.4759, 0.25], ["Zn", "4c", 0, 0.6818, 0.25]], "relaxed_in": "r²SCAN", "starting_structure": "a calculated one from the Alexandria database"}, "ground_state": {"method": "r²SCAN", "program": "our DFT code", "energy_above_hull_meV_per_atom": 63, "magnetic_order": "ferromagnetic", "kind_of_order_is_decided_in_this_method": false}, "notes_on_the_results": {"notes": ["The remaining notes are on the crystal's structure and ground state.", "The magnetic order is undecided, since a rougher run with opposed spins, which are slight within the atomic spheres, ended near or below parallel spins and wasn't followed up. DFT often gives a metal weak moments that the real one lacks, so this one's may not be real."]}, "run_times": {"this_property": ["Our DFT code, r²SCAN single point with Bader charges (10 atoms, 495 k-points, spin-polarised): 51 s on 16 vCPUs (AMD EPYC)."]}}